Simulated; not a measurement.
{"formula": "Sc2HfNi4Ge2Si2", "space_group": "Immm", "property": "plasma frequency and Fermi velocity", "method": {"name": "r²SCAN", "program": "The DFT code and BoltzTraP2 26.3.1", "known_error": "In our tests on 28 metals, its plasma frequencies missed the measured ones by 13% in the median and were mostly too high, most of all in the magnets Fe and FeSn, at 1.7 and 2.6 times the measured."}, "notes": ["BoltzTraP2 interpolated the bands from 1513 irreducible k-points. The sums over the Fermi surface are at 300 K, without spin–orbit coupling. The plasma frequency is Drude's, unscreened. All electrons are taken to have one mean free path λ, which isn't calculated. Correlations that make electrons heavier are left out."], "values": {"plasma_frequency_eV": 2.75, "rms_fermi_velocity_1e5_m_per_s": 2.73, "resistivity_times_mean_free_path_1e-16_ohm_m2": 20.8, "lowest_plasma_frequency_eV": 2.31, "highest_plasma_frequency_eV": 3.39, "resistivity_times_mean_free_path_along_best_axis_1e-16_ohm_m2": 16.7, "resistivity_times_mean_free_path_along_worst_axis_1e-16_ohm_m2": 27.6}, "structure": {"cell": {"a": 3.826, "b": 6.454, "c": 12.75}, "sites": [["Sc", "4i", 0, 0, 0.3723], ["Hf", "2b", 0, 0.5, 0.5], ["Ni", "8l", 0, 0.1962, 0.1815], ["Ge", "4g", 0, 0.2989, 0], ["Si", "4j", 0.5, 0, 0.2175]], "relaxed_in": "r²SCAN", "starting_structure": "a calculated one from the Open Quantum Materials Database"}, "ground_state": {"method": "r²SCAN", "program": "dft", "energy_above_hull_meV_per_atom": 12, "magnetic_order": "none"}, "notes_on_the_results": {"notes": ["The plasma frequency is 3.39 eV along a, 2.41 along c and 2.31 along b, with a root mean square of 2.75. On their own k-mesh, these sums have 0.55 states per eV and atom at the Fermi level.", "The resistivity times λ is 16.7 × 10⁻¹⁶ Ω m² along a, 20.7 along c and 27.6 along b, with a harmonic mean of 20.8."]}, "run_times": {"this_property": ["r²SCAN single point with band energies, 8 runs (11 atoms, 288 k-points): from 10 s (bands at 93 k-points) to 32 s (bands at 757 k-points) on 16 vCPUs (AMD EPYC), summing to 2.4 min.", "BoltzTraP2, band interpolation and Boltzmann transport, 4 runs (11 atoms, 6 bands): from 3 s (93 irreducible k-points) to 13 s (1,513 irreducible k-points) on 4 vCPUs (AMD EPYC), summing to 26 s.", "Together these used 40 vCPU-minutes."]}}